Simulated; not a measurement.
{"formula": "WMoS4", "space_group": "Amm2", "property": "second-order optical susceptibility", "method": {"name": "r²SCAN perturbation theory to third order, for the electrons at low frequency with the ions held, on the structure from r²SCAN+rVV10", "program": "The DFT code, with our own scripts for the figures over directions", "known_error": "In our tests on CdTe, ZnGeP₂, GaAs and ZnO, whose gaps in r²SCAN are under 1.5 eV, the largest entries were 1.2, 1.2, 1.35 and 3.2 times those measured with infrared light (ZnO's by Zu et al., arXiv:2304.14532), and a smaller entry was far rougher."}, "notes": ["The response has local fields but no excitons, and keeps r²SCAN's own gap, which is about 1.3 eV on its k-mesh, though a mesh can miss the band edges.", "d is half of χ⁽²⁾, in Voigt's notation with x, y and z along a, b and c. Symmetry, and Kleinman's at low frequency, gives the entries that aren't listed, and all change sign in the inverted crystal.", "A powder's d is Kurtz and Perry's root mean square over orientations, which ignores phase matching. The largest d is a size, without its sign.", "The values leave out spin–orbit coupling.", "The remaining notes are on the crystal's structure and ground state.", "The gap in r²SCAN+rVV10 is typically 20 to 30% too narrow, by our tests."], "caution": "The crystal's structure or ground state is in some doubt; see the notes after the results.", "structure": {"cell": {"a": 3.179, "b": 12.642, "c": 5.488}, "sites": [["W", "2a", 0, 0, 0], ["Mo", "2b", 0.5, 0, 0.4978], ["S", "4d", 0, 0.1233, 0.3319], ["S", "4e", 0.5, 0.1231, 0.8329]], "relaxed_in": "r²SCAN+rVV10", "starting_structure": "a calculated one from the Open Quantum Materials Database"}, "values": {"powder_d_pm_per_V": 9.33, "largest_d_with_pump_and_harmonic_polarised_alike_pm_per_V": 15.2, "light_polarised_for_that_d": "at θ = 58° from z and φ = 0° from x", "d_pm_per_V": {"d31": 14.5, "d33": -9.37, "d32": -1.84}, "refractive_indices_for_light_polarised": {"along a": 3.725, "along b": 2.306, "along c": 3.695}, "miller_ratio_pm_per_V": 0.009}, "ground_state": {"method": "r²SCAN+rVV10", "program": "dft", "energy_above_hull_meV_per_atom": 3, "magnetic_order": "none"}, "notes_on_the_results": {"notes": ["Miller's ratio is the powder's d over the cube of the mean linear susceptibility. The run bounds its own numerical error at 0.13 pm/V in an entry of d.", "The remaining notes are on the crystal's structure and ground state.", "In a separate calculation of its elastic constants at 0 K, a strain lowered the structure's energy, so it came out mechanically unstable. These values are for it undistorted.", "The crystal's relaxation moved far from the starting structure."]}, "run_times": {"this_property": ["r²SCAN DFPT Raman tensors and χ⁽²⁾ with their ground state (6 atoms, 175 k-points, 832-point k-mesh for the density and further k-points of its own for the field's response): 95 s on 16 vCPUs (AMD EPYC)."]}}